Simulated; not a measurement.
{"formula": "HgZnO2", "space_group": "I-42d", "property": "electric field gradients and quadrupole couplings", "method": {"name": "r²SCAN", "program": "dft", "known_error": "These runs use's own PAW data, which differ from the ground state's."}, "notes": ["The gradients are for atoms at rest. Vzz is the tensor's principal value of largest size. A coupling is the size of eQVzz/h, for the isotope's tabulated quadrupole moment Q (Stone, IAEA, INDC(NDS)-0833, 2021).", "Spin–orbit coupling is left out, which can move the gradients at and beside Hg. In our tests it moved some heavy elements' by next to nothing, and Bi's in Bi₂Se₃ by over half.", "We haven't compared a gradient at Hg with measurement, so the known error doesn't cover it."], "caution": "Some of these results are doubtful; see the notes after them.", "values": {"sites": {"Hg": {"Vzz_1e21_V_per_m2": 12.7, "asymmetry": 0.0, "Vzz_axis": "along c", "isotope": "201Hg", "quadrupole_coupling_size_MHz": 119, "highest_NQR_line_MHz": 59.3}, "Zn": {"Vzz_1e21_V_per_m2": -0.32, "asymmetry": 0.0, "isotope": "67Zn", "quadrupole_coupling_size_MHz": 0.945, "highest_NQR_line_MHz": 0.284}, "O": {"Vzz_1e21_V_per_m2": -1.87, "asymmetry": 0.18, "isotope": "17O", "quadrupole_coupling_size_MHz": 1.16, "highest_NQR_line_MHz": 0.344}}}, "structure": {"cell": {"a": 4.999, "c": 9.194}, "sites": [["Hg", "4a", 0, 0, 0], ["Zn", "4b", 0, 0, 0.5], ["O", "8d", 0.3032, 0.25, 0.125]], "relaxed_in": "r²SCAN", "starting_structure": "a calculated one from the Alexandria database"}, "ground_state": {"method": "r²SCAN", "program": "dft", "energy_above_hull_meV_per_atom": 97, "magnetic_order": "none"}, "notes_on_the_results": {"notes": ["At Zn and O, a coarser mesh of k-points may change the gradient by up to a quarter, or by 0.04 × 10²¹ V/m² where it is small.", "The remaining notes are on the crystal's structure and ground state.", "Another structure of this formula, one built by analogy with a form of HgCdO₂, in space group R-3m, lies 39 meV per atom below the crystal.", "The ground state's bands, in r²SCAN, touch or overlap only slightly, and that functional can close a real gap."]}, "run_times": {"this_property": ["r²SCAN single point with electric field gradients (8 atoms, 3,456 k-points): 65 s on 4 vCPUs (Intel Xeon).", "r²SCAN single point with electric field gradients on a coarser k-mesh as a check (8 atoms, 1,600 k-points): 15 s on 4 vCPUs (Intel Xeon).", "Together these used 5.3 vCPU-minutes."]}}